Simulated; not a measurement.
{"formula": "Sr2InIO6", "space_group": "C2/m", "property": "orbital make-up of the electronic states", "method": {"name": "r²SCAN, with Löwdin's projections of the states", "program": "our DFT code", "known_error": "In our tests on 61 crystals, our DFT code and VASP agreed within 0.05 eV on a centre and 1 point on a share nine times in ten, but another choice of orbitals often changes a share by 10 to 60% of itself, and typically moves a centre by 0.1 eV, or by 0.3 for an early metal's d and 0.7 for a metal's p."}, "notes": ["Our DFT code projects the states on free atoms' orbitals, made orthogonal by Löwdin's method, and our own script averages over energy, so counts and shares are approximate.", "A shell's centre is the mean energy of the middle 80% of its filled states, over all its element's atoms, and its marks are the means around their 10% and 90% points. Its count includes its share of the bonds, so a formally empty shell has one too.", "What a shell has below the lowest energy that is counted, as in the 2s bands of N, O and F, is left out, so its count can be short.", "Energies are from the valence-band top, and states are counted down to −12 eV, or −17 for In 5s. A shell may have gaps between its marks, so its centre is a mean and needn't be a level. Weight in a distant band can pull a mark far out, and the centre too.", "The shares of the highest filled and the lowest empty state are means over any states that are degenerate with them. Those within 0.3 eV can differ, since a flatter band nearby can outweigh that state.", "The rest of the states lies in shells that aren't named, such as most elements' outer s, or in no orbital, as between the atoms. Most metals' empty p shells aren't projected on, so their neighbours' counts and shares take in part of that weight.", "The empty d shell of Sr is projected on for the shares, and not for the counts.", "The d shell of Sr is wide enough to take in part of the neighbours' states, so its weight in the filled states can be too high.", "These states are calculated without spin–orbit coupling, which would split I 5p and In 5p.", "The remaining notes are on the crystal's structure and ground state.", "The gap of an oxide of Zn, Cd, In or tetravalent Sn in r²SCAN is often half the real one."], "structure": {"cell": {"a": 10.136, "b": 5.853, "c": 5.903, "beta": 125.43}, "sites": [["Sr", "4i", 0.2498, 0, 0.7363], ["In", "2a", 0, 0, 0], ["I", "2d", 0, 0.5, 0.5], ["O", "4i", 0.2553, 0, 0.1637], ["O", "8j", 0.0519, 0.2534, 0.3068]], "relaxed_in": "r²SCAN", "starting_structure": "a calculated one, made by putting other elements into a structure from the Materials Project or the Crystallography Open Database and relaxing it with the learned potential PET-OMat"}, "values": {"filled_shells": {"In 5s": {"electrons_per_atom": 0.5, "centre_eV": -6.48, "lower_mark_eV": -9.5, "upper_mark_eV": -2.4}, "In 5p": {"electrons_per_atom": 0.7, "centre_eV": -4.82, "lower_mark_eV": -7.4, "upper_mark_eV": -2.4}, "I 5p": {"electrons_per_atom": 2.0, "centre_eV": -7.25, "lower_mark_eV": -8.2, "upper_mark_eV": -5.5}, "O 2p": {"electrons_per_atom": 5.0, "centre_eV": -3.49, "lower_mark_eV": -6.3, "upper_mark_eV": -2.1}}, "shares_within_0.3_eV_of_the_valence_band_top_percent": {"O 2p": 73, "In 5p": 2, "Sr 4d": 1, "In 5s": 1, "the rest": 23}, "shares_within_0.3_eV_of_the_conduction_band_bottom_percent": {"I 5p": 36, "O 2p": 20, "In 5s": 20, "Sr 4d": 6, "In 5p": 1, "the rest": 17}, "shares_of_the_highest_filled_state_percent": {"O 2p": 73, "Sr 4d": 2, "In 5s": 2, "the rest": 24}, "shares_of_the_lowest_empty_state_percent": {"I 5p": 36, "In 5s": 24, "O 2p": 17, "Sr 4d": 5, "the rest": 18}}, "ground_state": {"method": "r²SCAN", "program": "our DFT code", "energy_above_hull_meV_per_atom": 176, "magnetic_order": "none"}, "run_times": {"this_property": ["Our DFT code, r²SCAN single point with density of states, 2 runs (10 atoms, 6×6×6 k-mesh, 13×13×13 k-mesh for the density of states): 38 to 48 s each on 16 vCPUs (Intel Xeon).", "Of these, the runs added for the analysis of the shells (methods run: r²SCAN) used 13 vCPU-minutes.", "Of these, the runs added for the analysis of the band edges (methods run: r²SCAN) used 10 vCPU-minutes.", "A calculation may also rest on runs that weren't added for it."]}}